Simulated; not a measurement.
{"formula": "Ti2Pd3Pt", "space_group": "Cmmm", "property": "electric field gradients and quadrupole couplings", "method": {"name": "r²SCAN", "program": "our DFT code", "known_error": "These runs use our DFT code's usual PAW data, as the ground state did."}, "notes": ["The gradients are for atoms at rest. Vzz is the tensor's principal value of largest size. A coupling is the size of eQVzz/h, for the isotope's tabulated quadrupole moment Q (Stone, IAEA, INDC(NDS)-0833, 2021). A site's number counts its element's sites in the structure's order.", "Spin–orbit coupling is left out, which can move the gradients at and beside Pt. In our tests it moved some heavy elements' by next to nothing, and Bi's in Bi₂Se₃ by over half.", "We haven't compared a gradient at Pt with measurement, so the known error doesn't cover it.", "The gradients are those of the magnetic state, whose order, uneven filling of the orbitals or slight distortion can give a site a gradient or an asymmetry that the structure's symmetry forbids. Where it makes a site's atoms differ, the largest is given. An NQR line leaves out the hyperfine field of that order, which would split it.", "The remaining notes are on the crystal's structure and ground state.", "r²SCAN can give a metal moments that are too large, or that the real one lacks, and can choose the wrong order."], "caution": "Some of these results are doubtful; see the notes after them.", "values": {"sites": {"Ti": {"Vzz_1e21_V_per_m2": 1.36, "asymmetry": 0.23, "isotope": "49Ti", "quadrupole_coupling_size_MHz": 8.11, "highest_NQR_line_MHz": 1.73}, "Pd1": {"Vzz_1e21_V_per_m2": -6.33, "asymmetry": 0.82, "isotope": "105Pd", "quadrupole_coupling_size_MHz": 101, "highest_NQR_line_MHz": 27.5}, "Pd2": {"Vzz_1e21_V_per_m2": -6.21, "asymmetry": 0.64, "isotope": "105Pd", "quadrupole_coupling_size_MHz": 99.2, "highest_NQR_line_MHz": 27.9}, "Pt": {"Vzz_1e21_V_per_m2": -9.98, "asymmetry": 0.34, "Vzz_axis": "along c"}}}, "structure": {"cell": {"a": 3.912, "b": 11.881, "c": 3.898}, "sites": [["Ti", "4i", 0, 0.3414, 0], ["Pd", "2c", 0.5, 0, 0.5], ["Pd", "4j", 0, 0.1695, 0.5], ["Pt", "2a", 0, 0, 0]], "relaxed_in": "r²SCAN", "starting_structure": "a calculated one from the Alexandria database"}, "ground_state": {"method": "r²SCAN", "program": "our DFT code", "energy_above_hull_meV_per_atom": 86, "magnetic_order": "ferromagnetic"}, "notes_on_the_results": {"notes": ["By Löwdin's projections in our DFT code, Pt's d orbitals hold 9.01 electrons, and dxy + dx²−y² − (dxz + dyz)/2 − dz² is −0.06, with z along the axis of Vzz. These counts move charge from anions to cations, so they compare only between sites with like neighbours, and to about 0.03 electron. A positive imbalance makes Vzz more positive, but uneven p orbitals, which aren't counted, often outweigh it.", "The gradient at Pd1, Pd2 and Pt is what is left of large parts that cancel. In our repeats of gradients over 0.3 × 10²¹ V/m² that passed our other checks, our DFT code's and VASP's sizes differed by over a quarter at 3 of 36 sites of Pd.", "At Ti, Pd1 and Pd2, a coarser mesh of k-points may change the gradient by up to a quarter, or by 0.04 × 10²¹ V/m² where it is small.", "Where the asymmetry is near 1, Vzz's sign and axis say little."]}, "run_times": {"this_property": ["Our DFT code, r²SCAN single point with electric field gradients (6 atoms, 4,200 k-points, spin-polarised): 48 s on 16 vCPUs (Intel Xeon).", "Our DFT code, r²SCAN single point with electric field gradients on a coarser k-mesh as a check (6 atoms, 2,112 k-points, spin-polarised): 67 s on 4 vCPUs (Intel Xeon).", "Our DFT code, r²SCAN single point (6 atoms, 1,080 k-points, spin-polarised): 17 s on 16 vCPUs (AMD EPYC).", "Together these used 22 vCPU-minutes."]}}